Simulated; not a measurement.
{"material": "P4/mmm NbRu(101) on Cmcm TaB(010)", "family": "joints between two conductors", "design": {"substrate": "TaB", "film": "NbRu", "fit": 1}, "method": "One abrupt interface between two stoichiometric slabs in vacuum, at 0 K, with the film strained to the substrate. Indices are on the axes of each space group's standard setting. Each crystal was relaxed beforehand in r²SCAN+rVV10 in VASP. The learned potential PET-MAD ranked its faces and endings, and with D3 chose the arrangement, and but for magnetic metals and some other magnets set the film's thinning and inner displacements and each slab's far face, which DFT holds as they are. r²SCAN+rVV10 in our DFT code (PAW, 480 eV, dipole correction) relaxed up to 6 Å on each side of the interface, and the same atoms of each slab alone, for up to three pairs of endings. The values are those of the pair with the highest work of separation less the cost of its two cuts, which is the potential's less what the bare slabs gain in DFT.", "check_against_measurements": {"summary": "The works were compared with published values for 30 pairs. The 6 pairs of solid elements, whose values rest on estimated surface energies, were 0.27 J/m² off (root mean square), but the 24 of a metal on a carbide, nitride or boride, mostly measured as liquid drops and then raised by 28% (the median by which the solid metals' calculated surface energies exceed their liquids' measured surface tensions), were 1.3 J/m² too high on average, and their differences hardly beat predicting none (1.15 against 1.26 J/m²). The work functions of 41 faces, nearly all of elements, were 0.31 eV off, and 0.11 eV too low on average. Works between other compounds, and the distance, are unchecked. About a fifth of the library was added after this comparison: most of its magnets, ordered alloys and semimetals, every crystal of over 24 atoms, and those with Pr, Nd or a noble gas.", "properties": {"work of separation": {"bar": "missed, with an error in a change of 1.18 J/m², against a bar of 0.45 and 1.44 for predicting no change", "least_change_taken_as_resolved": "1.45 J/m²"}, "contact potential": {"bar": "missed, with an error in a change of 0.41 eV, against a bar of 0.30 and 0.82 for predicting no change", "least_change_taken_as_resolved": "0.45 eV"}}}, "warnings": ["Nothing tests how far the two crystals would react in time, or whether this interface could be grown. Other faces, endings or oxygen contents can give very different values."], "substrate": {"formula": "TaB", "space_group": "Cmcm", "lattice_lengths_A": [3.273, 8.664, 3.15], "face": "(010)", "cells_in_the_ending": 1, "outer_planes_before_relaxing": "B, Ta at 0.7 Å, Ta at 2.5 Å", "on_the_relaxed_bare_face": "each element's outermost atom lies at a depth of 0.0 Å for B and 0.5 Å for Ta", "bare_work_function_eV": 4.93}, "film": {"formula": "NbRu", "space_group": "P4/mmm", "lattice_lengths_A": [3.039, 3.039, 3.399], "face": "(101)", "cells_in_the_ending": 1, "outer_planes_before_relaxing": "NbRu, NbRu at 2.3 Å", "on_the_relaxed_bare_face": "each element's outermost atom lies at a depth of 0.0 Å for Nb and 0.3 Å for Ru", "note": "The lattice lengths are the unstrained crystal's, and the bare levels the strained film's.", "bare_work_function_eV": 4.45}, "fit": "3 cells of NbRu(101) on 4 of TaB(010), with [10-1] along [101], in 41.2 Å² and 84 atoms; the film is strained by +1.5% and −2.3% in the plane and +0.7% along its normal", "values": {"work_of_separation_J_per_m2": 4.96, "shortest_distance_across_A": 2.25, "contact_potential_eV": -0.48}, "standard_errors": {"work_of_separation_J_per_m2": 0.04, "contact_potential_eV": 0.25, "shortest_distance_across_A": 0.15}, "definitions": {"work_of_separation_J_per_m2": "The energy to part the interface into two relaxed slabs, with the film still strained.", "shortest_distance_across_A": "The shortest distance between an atom of the substrate and one of the film.", "contact_potential_eV": "The film's work function less the substrate's, on the bare faces that join.", "standard_errors": "Rough allowances for tied endings, a field in a slab, charge in r²SCAN's bands or a semimetal's gap on the k-mesh. They aren't statistical, and leave out the method's own error."}, "search": ["the learned potential PET-MAD, with D3's dispersion, relaxed 32 placings of 2 pairs of endings, and has a work of separation of 5.62 J/m² for this one", "TaB ends, before relaxing and in one cell of its face, in B, Ta at 0.7 Å, Ta at 2.5 Å", "NbRu ends, before relaxing and in one cell of its face, in NbRu, NbRu at 2.3 Å"], "other_endings": ["in the same DFT with TaB ending in Ta, B at 0.7 Å, B at 1.8 Å, Ta at 2.5 Å, which ranks 0.03 J/m² behind: contact potential +0.03 eV and work of separation 5.05 J/m², with a bare work function of 4.42 eV for TaB and Ru–Ta nearest across (its joined cell's furthest atom, of Nb, moved 0.46 Å)", "another pair of endings ties with the first, in this ranking or in the potential's alone, so its values could have come first"], "bonding": "shortest distance across 2.25 Å (Ru–B, the film's atom first); contacts within 1.17 times their covalent radii and 0.7 Å of both atoms' shortest: Ru–B 9.7 per nm² at 2.25–2.43 Å, Nb–B 14.5 per nm² at 2.26–2.67 Å, Nb–Ta 9.7 per nm² at 2.78–2.90 Å, Ru–Ta 9.7 per nm² at 2.86–2.91 Å", "structure": {"cell_A": [[3.15, 3.273, 0.0], [-6.301, 6.546, 0.0], [0.0, 0.0, 38.4]], "symbols": "B Ta Ta B B Ta Ta B B Ta Ta B B Ta Ta B B Ta Ta B B Ta Ta B B Ta Ta B B Ta Ta B B Ta Ta B B Ta Ta B B Ta Ta B B Ta Ta B Nb Ru Nb Ru Nb Ru Nb Ru Nb Ru Nb Ru Nb Ru Nb Ru Nb Ru Nb Ru Nb Ru Nb Ru Nb Ru Nb Ru Nb Ru Nb Ru Nb Ru Nb Ru", "substrate_atoms": 48, "positions_from_the_learned_potential_A": [[-2.36, 3.27, 6.81], [-0.78, 4.91, 7.19], [-2.36, 3.27, 9.09], [-0.79, 4.91, 9.77], [-2.36, 4.91, 10.85], [-0.79, 6.55, 11.57], [-2.36, 4.91, 13.37], [-0.79, 6.55, 14.09], [-2.36, 3.26, 15.15], [-0.79, 4.91, 15.85], [-2.35, 3.29, 17.67], [-0.83, 4.93, 18.2], [-2.36, 6.54, 6.81], [-3.93, 4.91, 7.19], [-2.36, 6.54, 9.09], [-3.94, 4.91, 9.77], [-2.36, 8.18, 10.85], [-3.94, 6.55, 11.57], [-2.37, 8.19, 13.38], [-3.94, 6.56, 14.11], [-2.36, 6.56, 15.15], [-3.94, 4.91, 15.86], [-2.36, 6.53, 17.68], [-3.89, 4.9, 18.21], [-5.51, 6.54, 6.81], [-3.93, 8.18, 7.19], [-5.51, 6.54, 9.09], [-3.94, 8.18, 9.77], [0.79, 1.64, 10.85], [2.36, 3.27, 11.57], [0.79, 1.64, 13.39], [2.36, 3.27, 14.13], [-5.51, 6.55, 15.17], [-3.94, 8.19, 15.92], [-5.5, 6.53, 17.77], [-3.88, 8.18, 18.44], [0.79, 3.27, 6.81], [-0.78, 1.64, 7.19], [0.79, 3.27, 9.09], [-0.79, 1.64, 9.77], [0.79, 4.91, 10.85], [-0.79, 3.27, 11.57], [0.79, 4.9, 13.38], [-0.79, 3.26, 14.11], [0.79, 3.27, 15.17], [-0.79, 1.63, 15.92], [0.78, 3.29, 17.76], [-0.85, 1.64, 18.44], [1.39, 2.03, 31.59], [-1.23, 1.49, 31.35], [-0.19, 0.38, 29.26], [0.34, 3.13, 29.36], [1.32, 1.97, 27.01], [-1.31, 1.42, 27.01], [2.37, 3.32, 24.84], [-0.25, 2.72, 24.6], [0.79, 1.64, 22.48], [1.29, 4.37, 22.51], [2.36, 3.28, 20.18], [-0.27, 2.7, 20.36], [-0.71, 4.21, 31.59], [-3.33, 3.67, 31.35], [-2.29, 2.57, 29.26], [-1.76, 5.31, 29.36], [-0.78, 4.15, 27.01], [-3.41, 3.6, 27.01], [0.25, 5.5, 24.81], [-2.34, 4.89, 24.59], [-1.34, 3.83, 22.42], [-0.8, 6.55, 22.4], [0.31, 5.35, 20.11], [-2.36, 4.92, 20.08], [-2.81, 6.39, 31.59], [-5.43, 5.85, 31.35], [-4.39, 4.75, 29.26], [-3.86, 7.49, 29.36], [-2.88, 6.33, 27.01], [-5.51, 5.79, 27.01], [-1.82, 7.67, 24.81], [-4.42, 7.07, 24.61], [-3.38, 5.99, 22.42], [-2.88, 8.74, 22.52], [-1.89, 7.75, 20.12], [-4.46, 7.12, 20.35]], "relaxed_positions_A": [[-2.36, 3.27, 6.81], [-0.78, 4.91, 7.19], [-2.36, 3.27, 9.09], [-0.79, 4.91, 9.77], [-2.36, 4.91, 10.85], [-0.79, 6.55, 11.57], [-2.36, 4.91, 13.37], [-0.79, 6.55, 14.08], [-2.36, 3.26, 15.18], [-0.79, 4.91, 15.88], [-2.37, 3.29, 17.72], [-0.83, 4.92, 18.24], [-2.36, 6.54, 6.81], [-3.93, 4.91, 7.19], [-2.36, 6.54, 9.09], [-3.94, 4.91, 9.77], [-2.36, 8.18, 10.85], [-3.94, 6.55, 11.57], [-2.37, 8.19, 13.37], [-3.94, 6.56, 14.11], [-2.36, 6.55, 15.18], [-3.94, 4.91, 15.88], [-2.36, 6.53, 17.71], [-3.89, 4.9, 18.24], [-5.51, 6.54, 6.81], [-3.93, 8.18, 7.19], [-5.51, 6.54, 9.09], [-3.94, 8.18, 9.77], [0.79, 1.64, 10.85], [2.36, 3.27, 11.57], [0.79, 1.64, 13.38], [2.36, 3.27, 14.13], [-5.52, 6.55, 15.2], [-3.94, 8.19, 15.93], [-5.5, 6.53, 17.78], [-3.88, 8.18, 18.45], [0.79, 3.27, 6.81], [-0.78, 1.64, 7.19], [0.79, 3.27, 9.09], [-0.79, 1.64, 9.77], [0.79, 4.91, 10.85], [-0.79, 3.27, 11.57], [0.79, 4.9, 13.37], [-0.78, 3.26, 14.11], [0.79, 3.27, 15.2], [-0.79, 1.63, 15.93], [0.77, 3.29, 17.78], [-0.85, 1.63, 18.45], [1.31, 2.08, 31.59], [-1.31, 1.54, 31.34], [-0.27, 0.44, 29.26], [0.26, 3.18, 29.36], [1.23, 2.02, 27.01], [-1.39, 1.48, 27.01], [2.39, 3.31, 24.85], [-0.26, 2.73, 24.63], [0.78, 1.63, 22.51], [1.29, 4.35, 22.52], [2.37, 3.27, 20.2], [-0.27, 2.67, 20.37], [-0.79, 4.26, 31.59], [-3.41, 3.73, 31.34], [-2.37, 2.62, 29.26], [-1.84, 5.36, 29.36], [-0.87, 4.2, 27.01], [-3.49, 3.66, 27.01], [0.27, 5.5, 24.81], [-2.34, 4.91, 24.6], [-1.34, 3.81, 22.43], [-0.8, 6.53, 22.42], [0.3, 5.32, 20.16], [-2.36, 4.91, 20.12], [-2.89, 6.45, 31.59], [-5.51, 5.91, 31.34], [-4.47, 4.8, 29.26], [-3.94, 7.54, 29.36], [-2.97, 6.38, 27.01], [-5.59, 5.84, 27.01], [-1.8, 7.67, 24.81], [-4.43, 7.07, 24.63], [-3.39, 6.0, 22.44], [-2.88, 8.72, 22.52], [-1.87, 7.77, 20.16], [-4.45, 7.14, 20.37]], "largest_force_eV_per_A": 0.042}, "run_times": ["structure search with the learned potential PET-MAD and D3 (84 atoms): 130 s on 16 vCPUs (AMD EPYC).", "r²SCAN+rVV10 relaxation of a slab in our DFT code, 5 runs (36 to 84 atoms): 43 to 160 s each on 16 vCPUs (AMD EPYC, Intel Xeon).", "r²SCAN+rVV10 single point of a slab in our DFT code, 5 runs (36 to 84 atoms): 75 to 405 s each on 16 vCPUs (Intel Xeon)."]}